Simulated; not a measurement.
{"formula": "In5Al", "space_group": "P4/mmm", "property": "optical response and colour of a metal", "method": {"name": "r²SCAN", "program": "dft", "known_error": "In our tests on 21 metals, its reflectance near 633 nm missed the measured one by 4 percentage points in the median, but by 19 to 28 in copper, TiN and AuAl₂, and in an earlier test by 38 in VN."}, "notes": ["The spectrum is that of independent particles, without local fields or spin–orbit coupling. The free electrons' damping isn't calculated, but taken as 0.1 eV. The transitions between bands are smeared by 0.1 eV, and their lifetimes, which would smooth peaks and dips, are left out.", "A reflectance is a flat surface's at normal incidence, and the colour is that of its mirror reflection in daylight. They and ε are means over polarisations. The film is free-standing and has that mean ε, and the sunlight is AM1.5G. The sphere is far smaller than the wavelength, and a value for a range is a mean over photon energy.", "The lowest plasmon is taken as the first energy at which ε₁ rises through zero with an ε₂ under 2, or under 5 if that zero is sharp. The strongest peak of energy loss can lie far higher. Over 8 eV ε₁ often grazes zero, so the plasmon can be many eV wide, and another zero could have counted. Its energy hasn't been tested against measurement."], "values": {"unscreened_plasma_energy_of_free_electrons_eV": 9.48, "least_unscreened_plasma_energy_over_polarisations_eV": 8.85, "polarisation_of_plasmon_and_onset": "none, as they are those of the mean ε", "lowest_plasmon_eV": 11.45, "interband_onset_eV": null, "reflectance_percent": {"450 nm": 92, "550 nm": 92, "633 nm": 92, "650 nm": 92}, "permittivity_at_633_nm": {"ε1": -46, "ε2": 14}, "interband_ε2": {"0.5 eV": 152, "0.75 eV": 102, "1 eV": 65, "1.25 eV": 43, "1.5 eV": 32, "2 eV": 12, "3 eV": 3.4, "5 eV": 0.74}, "plasmonic_quality_−ε1/ε2_at_633_nm": 3.4, "colour_CIELAB": {"L*": 97, "a*": 0, "b*": 0, "C*": 0}, "sunlight_absorbed_by_an_opaque_piece_percent": 8, "daylight_through_a_10_nm_film_percent": 13, "width_of_hyperbolic_range_eV": 0.0, "absorption_of_a_small_sphere_in_water_um2_per_um3": {"400 to 700 nm": 2.7, "700 to 1350 nm": 0.75}, "mean_interband_ε2_from_800_to_2500_nm": 73}, "structure": {"cell": {"a": 3.232, "c": 14.153}, "sites": [["In", "1a", 0, 0, 0], ["In", "2g", 0, 0, 0.3543], ["In", "2h", 0.5, 0.5, 0.1759], ["Al", "1d", 0.5, 0.5, 0.5]], "relaxed_in": "r²SCAN", "starting_structure": "a calculated one from the Alexandria database"}, "ground_state": {"method": "r²SCAN", "program": "dft", "energy_above_hull_meV_per_atom": 89, "magnetic_order": "none"}, "notes_on_the_results": {"notes": ["The free electrons' plasma energy is 9.48 eV (9.8 across c and 8.8 along c). With the transitions between bands, the lowest plasmon lies at 11.45 eV, where the mean ε₁ rises through zero and ε₂, with the free electrons' part, is 0.06.", "The mean ε₂ of the transitions between bands is already over 1 at 0.3 eV, the lowest energy that is looked at, so no onset is given. But it falls under 1 higher up. Counting only energies below 5 eV, it stays there longest from 4.51 eV, and that stretch lasts up to 19 eV, as far as is looked. A clear window, in which it stays under 1 just above the plasmon, is looked for only where the plasmon lies under 5 eV.", "The absorption of a small sphere of it in water has no strong, clear peak between 0.5 and 5 eV, but rises to 51 μm² per μm³ by 5 eV. The sphere's plasmon needs ε₁ near −3.5 and a small ε₂."]}, "run_times": {"this_property": ["r²SCAN single point with independent-particle optics (6 atoms, 507 k-points, 79 bands, k·p interpolation between the k-points): 41 s on 4 vCPUs (AMD EPYC)."]}}